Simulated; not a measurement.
{"formula": "WGe2", "space_group": "I4/mmm", "property": "lattice thermal conductivity", "of": {"temperature_K": 300}, "method": {"name": "the phonons' Boltzmann equation with three-phonon, four-phonon and isotope scattering but none by electrons, and wave-like tunnelling between branches, on forces from r²SCAN", "program": "The DFT code, phono3py 4.13 and FourPhonon 1.3, with our own scripts for the force constants", "known_error": "In our test on six metals, against the lattice's part in published calculations that have the electrons' scattering, three came within 15% and three were about 2 to 4 times too high, and four carbides and nitrides that we checked for their high values were 4 to 9 times too high."}, "notes": ["The conductivity is a mean over directions, for the perfect lattice as it is at 0 K, whether or not that survives to this temperature.", "The force constants were fitted to the forces in 88 randomly displaced supercells, without the long-range forces of Born charges, which need a gap.", "In r²SCAN the crystal has no gap, or one of under 0.1 eV. Heat that electrons carry, which is most of a good metal's, is left out, and so is their scattering of phonons. In our test, InAs, InSb and black phosphorus, whose calculated gaps are under 0.1 eV, came within 13% of their measured conductivities. Cu, TiC and θ-TaN came within 15% of the lattice's part in published calculations that have that scattering, but W was 4 times as high. Al was about 2 to 3.5 times as high as published even without it. TiN, HfN, TaC and NbC, which were checked for their high values, were 4 to 9 times as high as published lattice parts.", "The strongest bonds set the cubic forces' share, which says little of a loosely held atom.", "The carriers' medians are weighted by the heat that each mode carries, and that of the free path needn't be the product of the other two. These medians follow whichever modes still carry the heat, so more scattering can raise them.", "Branches are counted from the lowest at each wavevector.", "The phonons' mesh has 6,498 wavevectors, and a listed mode's share of the heat is that of all its equivalent wavevectors together. The modes nearest Γ also stand for the longer waves that the mesh misses, so their shares, and those of the lowest frequencies, depend on the mesh.", "Tunnelling between branches is in the conductivity, and is left out of the shares of the heat and of the medians. Tunnelling isn't calculated again for any figure in grains, with one isotope or without four-phonon scattering.", "The grains' walls are taken to scatter every phonon.", "The heat capacity and the diffusivity too are the vibrations' alone.", "The supercells' electrons are smeared by 0.2 eV, which weakens any anomaly that comes from the Fermi surface.", "Wavevectors q are in the reciprocal axes of the conventional cell.", "The values leave out spin–orbit coupling.", "The remaining notes are on the crystal's structure and ground state.", "The measured crystal that matches it was made under high pressure, and may be only metastable at normal pressure.", "A real form can lie above another if it is made at high pressure or temperature. DFT can also misrank two forms, as r²SCAN puts rutile above anatase, and hcp Co above bcc."], "caution": "The crystal's structure or ground state is in some doubt; see the notes after the results.", "values": {"conductivity_W_per_m_K": 17, "conductivity_by_axis_W_per_m_K": {"a": 16, "b": 16, "c": 18}, "isotopically_pure_conductivity_W_per_m_K": 19, "conductivity_in_100_nm_grains_W_per_m_K": 12, "lattice_thermal_diffusivity_mm2_per_s": 6.5, "isochoric_heat_capacity_MJ_per_m3_K": 2.59, "heat_carriers": {"median_free_path_nm": 30, "median_speed_km_per_s": 2.3, "median_lifetime_ps": 12, "percent_of_heat_capacity_that_carries_half_the_heat": 5.0}, "frequency_below_which_heat_is_carried_cm-1": {"50%": 113, "90%": 193}, "percent_of_heat_by_frequency_cm-1": {"0 to 25": 4, "25 to 50": 11, "50 to 75": 12, "75 to 100": 14, "100 to 125": 20, "125 to 150": 14, "150 to 175": 11, "175 to 200": 6, "200 to 225": 5, "over 225": 3}, "percent_of_heat_by_branch": {"1": 26, "2": 19, "3": 29, "4": 6, "5": 4, "6": 4, "7 to 9": 11}, "modes_that_carry_the_most_heat": [{"branch": 3, "at": "q = (1/19, 0, 0)", "equivalent_wavevectors": 4, "frequency_cm-1": 29, "speed_km_per_s": 5.4, "lifetime_ps": 120, "percent_of_heat": 2.4}, {"branch": 3, "at": "q = (1/19, 0, 1/9)", "equivalent_wavevectors": 8, "frequency_cm-1": 39, "speed_km_per_s": 5.6, "lifetime_ps": 43, "percent_of_heat": 1.5}, {"branch": 1, "at": "q = (1/19, 0, 0)", "equivalent_wavevectors": 4, "frequency_cm-1": 19, "speed_km_per_s": 3.6, "lifetime_ps": 96, "percent_of_heat": 0.9}, {"branch": 1, "at": "q = (1/19, 0, 1/9)", "equivalent_wavevectors": 8, "frequency_cm-1": 24, "speed_km_per_s": 3.4, "lifetime_ps": 58, "percent_of_heat": 0.7}, {"branch": 1, "at": "q = (1/19, 1/19, 0)", "equivalent_wavevectors": 4, "frequency_cm-1": 24, "speed_km_per_s": 3.1, "lifetime_ps": 130, "percent_of_heat": 0.7}, {"branch": 3, "at": "q = (2/19, 1/19, 1/9)", "equivalent_wavevectors": 16, "frequency_cm-1": 70, "speed_km_per_s": 5.1, "lifetime_ps": 17, "percent_of_heat": 0.7}, {"branch": 3, "at": "q = (2/19, 0, 1/9)", "equivalent_wavevectors": 8, "frequency_cm-1": 62, "speed_km_per_s": 5.1, "lifetime_ps": 29, "percent_of_heat": 0.7}, {"branch": 3, "at": "q = (1/19, 1/19, 1/9)", "equivalent_wavevectors": 8, "frequency_cm-1": 50, "speed_km_per_s": 5.5, "lifetime_ps": 21, "percent_of_heat": 0.6}], "heat_capacity_weighted_anharmonic_linewidth_percent_of_frequency": 0.44, "cubic_forces_at_classical_thermal_displacements_percent_of_harmonic": 13, "four_phonon_percent_of_heat_carrying_phonons_scattering": 10, "tunnelling_percent_of_conductivity": 1}, "structure": {"cell": {"a": 3.323, "c": 8.179}, "sites": [["W", "2a", 0, 0, 0], ["Ge", "4e", 0, 0, 0.3377]], "relaxed_in": "r²SCAN", "starting_structure": "a calculated one from the Materials Project"}, "ground_state": {"method": "r²SCAN", "program": "dft", "energy_above_hull_meV_per_atom": 127, "magnetic_order": "none"}, "notes_on_the_results": {"notes": ["The conductivity would be 13% higher without four-phonon scattering, and 3% lower in the relaxation-time approximation.", "Our own correction for the longest sound waves, which phono3py's mesh samples poorly, gives 4% of the conductivity.", "A separate calculation of its harmonic spectrum, by frozen waves, found no imaginary mode at its own wavevectors.", "The remaining notes are on the crystal's structure and ground state.", "Another structure of this formula, one from the Materials Project in space group Pnma, lies 58 meV per atom below the crystal."]}, "run_times": {"this_property": ["Drawing of randomly displaced supercells: 1 s on 4 vCPUs (AMD EPYC).", "r²SCAN single point, 92 runs: from 7 s (18 atoms, 72 k-points) to 60 s (24 atoms, 72 k-points) on 16 vCPUs, summing to 30 min.", "phono3py and FourPhonon, phonon Boltzmann transport with three-phonon scattering and randomly sampled four-phonon processes, after a fit of force constants to given forces (3 atoms, 6,498 three-phonon q-points): 6.3 min on 16 vCPUs (AMD EPYC).", "Together these used 9.6 vCPU-hours."]}}